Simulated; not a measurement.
{"subject": "A step of wet etching: the Si–Ge bond of SiH₂(OH)–Ge(GeH₃)₃, attacked in water by F⁻, with 3 further water molecules", "context": "The cluster is a free molecule that stands for one site of SiGe, with no lattice to hold it. The etchant is met in ammonium fluoride and buffered HF. Clusters and etchants are crossed systematically, so this needn't be a workable etch, and one step's rate isn't a film's etch rate.", "cluster_smiles": "O[SiH2:1][Ge:2]([GeH3])([GeH3])[GeH3]", "etchant_smiles": "[F-:3]", "numbered_atoms": "1 is the centre, 2 leaves it, and 3 or an atom like it attacks. Protons on N, O, S and halogens are free to move, so the names are of the starting forms.", "total_charge": -1, "method": {"search": "A learned potential (OrbMol-v2), with a correction for the solvent that we fitted to DFT, searched at random for the complexes, intermediates and saddles, with protons passing directly or by way of the other molecules. It kept only paths on which the named etchant breaks the named bond, though a water may bind the centre too, and which leave the cluster's other bonds whole. So an attack by another of the molecules, on another bond or on a capping group may be faster. Most of that search ran on a quicker network that we taught to copy the potential, which then refined the lowest. All structures are closed shells, so no path by way of radicals, or of the solid's own electrons and holes, was searched.", "structures_and_vibrations": "B3LYP-D4 in PySCF, in a C-PCM continuum of water with SMD's radii (but at least 2 Å for metals), then converged the lowest candidates, followed each saddle downhill to both its ends by relaxations in short steps, and gave the vibrations, by differences of its forces. Its basis is def2-SVP on H to F, and def2-TZVP on heavier atoms without the main groups' f functions, with diffuse functions on N, chalcogens and halogens. Every structure, vibration and energy here is from DFT or beyond. ", "energies": "Final energies are single points by PySCF, in the def2-TZVPD basis with density fitting, in SMD's continuum of water at 25 °C, with SMD18's radii for Br and I and at least 2 Å for each metal. Elements past Kr have def2's scalar-relativistic core potentials, and there is no other relativity, no spin–orbit coupling and no counterpoise correction. The second continuum is C-PCM, with 1.2 times the van der Waals radii (1.32 Å for H, and at least 2.4 Å for metals) and no surface tensions. The values in a vacuum are on the same structures. There most ions with two or more negative charges don't bind their last electrons, which only the basis holds in. CCSD(T) is a composite estimate of its basis limit in a vacuum, with ωB97M-V's solvation energy added: Hartree–Fock in quadruple zeta, MP2's correlation extrapolated from triple and quadruple zeta (both by PySCF), and Psi4's DLPNO-CCSD(T) less its local MP2 in triple zeta, with its normal cut-offs, but for a tight one on pairs and looser ones on triples. The bases are jun-cc-pV(n+d)Z for H, B to F and Al to Cl, cc-pwCVnZ for the d block, and aug-cc-pwCVnZ less its highest diffuse shell for the heavier p block, with core potentials from Cu on. The d block's outer cores and the heavier p block's d shells are correlated, and other cores are frozen. On 14 small reactions of ours, the local approximation was 0.014 eV (0.6% of their mean size) from canonical CCSD(T) on average, and at most 0.04 eV (3%), and bound every complex a little too weakly.", "charges_and_bond_orders": "Charges, Wiberg's bond orders (both in intrinsic atomic orbitals) and frontier levels are ωB97M-V's in SMD. Atoms are numbered by their lines in that point's own structure, and angles are in degrees.", "free_energies": "A free energy adds to each method's energy the zero-point and thermal terms of a rigid rotor and harmonic oscillator, with Grimme's free-rotor entropy for soft modes, at 1 mol/L. Each state is the lowest arrangement that was found for it, with no symmetry number or entropy of conformers, so values are for one bond. Changes of conformer and of hydrogen bonds, the moves of protons away from an intermediate's centre or within the reactants' and products' complexes, and a metal's uptake of water are all taken to be fast.", "barriers_and_rates": "The barrier is the largest rise in free energy along the path, from the separate reactants, their complex, or any intermediate that is reached before that rise's top. B3LYP-D4, with estimated thermal terms, judges which minima off the path are so reached. But where such a minimum seemed deep enough to raise the barrier, and its way in lay within about 30 kJ/mol of that top, ωB97M-V at 25 °C settles it for all methods. Every method's barrier is along the path that is lowest by ωB97M-V, which needn't be its own lowest. Rates are Eyring's, with no tunnelling or recrossing. The continuum is that of pure water at 25 °C at every temperature, which is a rough stand-in for a hot or concentrated bath, and its own entropy is counted in the energy. Bringing molecules together costs a gas's entropy here, so a barrier from the separate reactants probably grows too fast with temperature, by roughly 15 kJ/mol in 100 K, and these rates give no reliable activation energy."}, "known_errors": "These calculations missed their check against measurements, in every method. On 31 measured rates of molecules in water, ωB97M-V's barriers are 13 kJ/mol (17%) off on average, which is over a hundredfold in rate. It orders 49 of 53 clearly different pairs of molecules' rates rightly, but its differences are about as far off as the measured ones are large. Against 19 etch rates of Si, Ge and their compounds, each taken as one site's barrier, it's 27 kJ/mol (30%) off, and orders only 16 of 21 clear pairs rightly, so it doesn't predict selectivities. Its 22 activation energies are 30 kJ/mol (51%) too low on average. No molecule tested an oxidation, fluoride's attack on Si, or any bond of Si or Ge but Si–O, and nothing tested HfO₂, ZrO₂, a low-k film or any III–V compound but AlN. For bonds of Ge, ωB97M-V rightly makes SiGe slower than Si in TMAH, but with a barrier 40 kJ/mol (46%) too high. That of Ge in H₂O₂ is 57 (83%) too high, which wrongly makes it slower than Si there, though it really etches far faster. In our own tests, three new searches in place of the one, with an earlier and less thorough way of following them up, moved 102 barriers by 4 kJ/mol (6%) on average, 13 of them by over 10, and by at most 26. Converging and vibrating the structures again in a triple-zeta basis on every atom moved 21 smaller cases' barriers by 1.2 kJ/mol (1.4%) on average, and by at most 4. The forces leave out the grid's response. Adding it, on a finer grid, moved 34 structures' free energies by 0.3 kJ/mol on average (0.4% of a typical barrier), and by at most 3.", "separate_reactants": {"about": "The zero of every level is the cluster alone at 1 mol/L, and the etchant together with its waters at 1 mol/L, each in the continuum.", "cluster": {"centre": "Si2", "centre's_charge": 0.93, "centre's_neighbours": [{"atoms": "Si2–Ge3", "group": "Ge(Ge)(Ge)(Ge), which leaves", "length_ang": 2.387, "bond_order": 0.94, "charge": -0.2}, {"atoms": "Si2–O1", "group": "OH", "length_ang": 1.671, "bond_order": 0.75, "charge": -0.91, "hydrogen_bonds_accepted": 0, "angle_from_the_leaving_atom": 111}, {"atoms": "Si2–H8", "group": "H", "length_ang": 1.483, "bond_order": 0.93, "charge": -0.15, "angle_from_the_leaving_atom": 112}, {"atoms": "Si2–H9", "group": "H", "length_ang": 1.49, "bond_order": 0.9, "charge": -0.18, "angle_from_the_leaving_atom": 110}], "highest_filled_eV": -9.158, "lowest_empty_eV": 0.782, "imaginary_modes_counted_as_real_per_cm": ["22i"]}, "etchant_with_its_waters": {"molecules": "F⁻ + 3 H₂O", "highest_filled_eV": -11.043, "imaginary_modes_counted_as_real_per_cm": ["44i"]}}, "mechanism": "associative: the centre takes a new group, and the bond breaks afterwards", "lowest_path_found": [{"point": "the reactants' complex", "molecules": "Ge₄SiH₁₂O + F⁻ + 3 H₂O", "free_energy_at_25_C_kJ_per_mol": {"ωB97M-V": 23.9, "PBE0-D3(BJ)": 19.7, "r²SCAN-D4": 18.4, "LC-ωPBE-D3(BJ)": 26.6, "ωB97M-V in C-PCM": 27.8}, "energy_without_thermal_terms_by_ωB97M-V_kJ_per_mol": -48.6, "centre": "Si2", "centre's_charge": 0.93, "centre's_neighbours": [{"atoms": "Si2–Ge3", "group": "Ge(Ge)(Ge)(Ge), which leaves", "length_ang": 2.392, "bond_order": 0.93, "charge": -0.2}, {"atoms": "Si2–O1", "group": "OH", "length_ang": 1.654, "bond_order": 0.77, "charge": -0.92, "hydrogen_bonds_accepted": 1, "angle_from_the_leaving_atom": 113}, {"atoms": "Si2–H12", "group": "H", "length_ang": 1.486, "bond_order": 0.92, "charge": -0.16, "angle_from_the_leaving_atom": 109}, {"atoms": "Si2–H13", "group": "H", "length_ang": 1.489, "bond_order": 0.91, "charge": -0.17, "angle_from_the_leaving_atom": 109}]}, {"point": "saddle 1", "what": "Between the two ends of its descents, Si2–F7 forms.", "unstable_mode_per_cm": "142i", "that_mode_mostly_changes": ["Si2–F7"], "free_energy_at_25_C_kJ_per_mol": {"ωB97M-V": 47.7, "PBE0-D3(BJ)": 52.6, "r²SCAN-D4": 45.1, "LC-ωPBE-D3(BJ)": 57.5, "ωB97M-V in C-PCM": 37.7}, "energy_without_thermal_terms_by_ωB97M-V_kJ_per_mol": -22.1, "centre": "Si2", "centre's_charge": 1.0, "centre's_neighbours": [{"atoms": "Si2–Ge3", "group": "Ge(Ge)(Ge)(Ge), which leaves", "length_ang": 2.426, "bond_order": 0.86, "charge": -0.2}, {"atoms": "Si2–O1", "group": "OH", "length_ang": 1.674, "bond_order": 0.74, "charge": -0.92, "hydrogen_bonds_accepted": 0, "angle_from_the_leaving_atom": 98}, {"atoms": "Si2–F7", "group": "F", "length_ang": 2.258, "bond_order": 0.17, "charge": -0.68, "hydrogen_bonds_accepted": 2, "angle_from_the_leaving_atom": 177}, {"atoms": "Si2–H12", "group": "H", "length_ang": 1.481, "bond_order": 0.88, "charge": -0.19, "angle_from_the_leaving_atom": 102}, {"atoms": "Si2–H13", "group": "H", "length_ang": 1.482, "bond_order": 0.88, "charge": -0.19, "angle_from_the_leaving_atom": 101}]}, {"point": "intermediate 1", "what": "an adduct", "molecules": "Ge₄SiH₁₂OF⁻ + 3 H₂O", "free_energy_at_25_C_kJ_per_mol": {"ωB97M-V": 22.4, "PBE0-D3(BJ)": 26.8, "r²SCAN-D4": 20.3, "LC-ωPBE-D3(BJ)": 38.4, "ωB97M-V in C-PCM": 14.1}, "energy_without_thermal_terms_by_ωB97M-V_kJ_per_mol": -57.2, "centre": "Si2", "centre's_charge": 1.13, "centre's_neighbours": [{"atoms": "Si2–Ge3", "group": "Ge(Ge)(Ge)(Ge), which leaves", "length_ang": 2.552, "bond_order": 0.68, "charge": -0.24}, {"atoms": "Si2–O1", "group": "OH", "length_ang": 1.702, "bond_order": 0.67, "charge": -0.88, "hydrogen_bonds_accepted": 1, "angle_from_the_leaving_atom": 89}, {"atoms": "Si2–F7", "group": "F", "length_ang": 1.772, "bond_order": 0.41, "charge": -0.65, "hydrogen_bonds_accepted": 1, "angle_from_the_leaving_atom": 176}, {"atoms": "Si2–H12", "group": "H", "length_ang": 1.489, "bond_order": 0.85, "charge": -0.22, "angle_from_the_leaving_atom": 88}, {"atoms": "Si2–H13", "group": "H", "length_ang": 1.487, "bond_order": 0.86, "charge": -0.21, "angle_from_the_leaving_atom": 92}]}, {"point": "saddle 2", "what": "Between the two ends of its descents, Si2–Ge3 breaks.", "unstable_mode_per_cm": "62i", "that_mode_mostly_changes": ["Si2–Ge3"], "free_energy_at_25_C_kJ_per_mol": {"ωB97M-V": 23.1, "PBE0-D3(BJ)": 26.4, "r²SCAN-D4": 19.6, "LC-ωPBE-D3(BJ)": 48.5, "ωB97M-V in C-PCM": 2.9}, "energy_without_thermal_terms_by_ωB97M-V_kJ_per_mol": -51.2, "centre": "Si2", "centre's_charge": 1.25, "centre's_neighbours": [{"atoms": "Si2–Ge3", "group": "Ge(Ge)(Ge)(Ge), which leaves", "length_ang": 2.754, "bond_order": 0.5, "charge": -0.28}, {"atoms": "Si2–O1", "group": "OH", "length_ang": 1.669, "bond_order": 0.71, "charge": -0.9, "hydrogen_bonds_accepted": 1, "angle_from_the_leaving_atom": 87}, {"atoms": "Si2–F7", "group": "F", "length_ang": 1.707, "bond_order": 0.48, "charge": -0.66, "hydrogen_bonds_accepted": 0, "angle_from_the_leaving_atom": 177}, {"atoms": "Si2–H12", "group": "H", "length_ang": 1.48, "bond_order": 0.85, "charge": -0.21, "angle_from_the_leaving_atom": 84}, {"atoms": "Si2–H13", "group": "H", "length_ang": 1.481, "bond_order": 0.85, "charge": -0.22, "angle_from_the_leaving_atom": 83}]}, {"point": "intermediate 2", "what": "an intermediate with the bond broken and a new group on the centre", "molecules": "Ge₄H₉⁻ + SiH₃OF + 3 H₂O", "free_energy_at_25_C_kJ_per_mol": {"ωB97M-V": 3.0, "PBE0-D3(BJ)": 11.4, "r²SCAN-D4": 2.6, "LC-ωPBE-D3(BJ)": 39.5, "ωB97M-V in C-PCM": -12.9}, "energy_without_thermal_terms_by_ωB97M-V_kJ_per_mol": -74.9, "centre": "Si2", "centre's_charge": 1.44, "centre's_neighbours": [{"atoms": "Si2–Ge3", "group": "Ge(Ge)(Ge)(Ge), which leaves", "length_ang": 4.554, "bond_order": 0, "charge": -0.43}, {"atoms": "Si2–O1", "group": "OH", "length_ang": 1.626, "bond_order": 0.81, "charge": -0.91, "hydrogen_bonds_accepted": 1, "angle_from_the_leaving_atom": 66}, {"atoms": "Si2–F7", "group": "F", "length_ang": 1.631, "bond_order": 0.6, "charge": -0.6, "hydrogen_bonds_accepted": 0, "angle_from_the_leaving_atom": 139}, {"atoms": "Si2–H12", "group": "H", "length_ang": 1.472, "bond_order": 0.89, "charge": -0.19, "angle_from_the_leaving_atom": 114}, {"atoms": "Si2–H13", "group": "H", "length_ang": 1.474, "bond_order": 0.87, "charge": -0.2, "angle_from_the_leaving_atom": 51}], "imaginary_modes_counted_as_real_per_cm": ["45i"]}, {"point": "saddle 3", "what": "Between the two ends of its descents, H11 moves from O1 to Ge3.", "unstable_mode_per_cm": "1344i", "that_mode_mostly_changes": ["O1–H11", "Ge3–H11"], "free_energy_at_25_C_kJ_per_mol": {"ωB97M-V": 22.6, "PBE0-D3(BJ)": 25.5, "r²SCAN-D4": 7.6, "LC-ωPBE-D3(BJ)": 44.5, "ωB97M-V in C-PCM": 11.9}, "energy_without_thermal_terms_by_ωB97M-V_kJ_per_mol": -36.2, "centre": "Si2", "centre's_charge": 1.42, "centre's_neighbours": [{"atoms": "Si2–Ge3", "group": "GeH(Ge)(Ge)(Ge), which leaves", "length_ang": 4.113, "bond_order": 0, "charge": -0.27}, {"atoms": "Si2–O1", "group": "O", "length_ang": 1.608, "bond_order": 0.88, "charge": -0.96, "hydrogen_bonds_accepted": 3, "angle_from_the_leaving_atom": 41}, {"atoms": "Si2–F7", "group": "F", "length_ang": 1.638, "bond_order": 0.59, "charge": -0.61, "hydrogen_bonds_accepted": 0, "angle_from_the_leaving_atom": 106}, {"atoms": "Si2–H12", "group": "H", "length_ang": 1.481, "bond_order": 0.86, "charge": -0.22, "angle_from_the_leaving_atom": 75}, {"atoms": "Si2–H13", "group": "H", "length_ang": 1.48, "bond_order": 0.88, "charge": -0.21, "angle_from_the_leaving_atom": 146}], "other_changing_bonds": [{"atoms": "O1–H11", "length_ang": 1.278, "bond_order": 0.35}, {"atoms": "Ge3–H11", "length_ang": 1.801, "bond_order": 0.56}]}, {"point": "the products' complex", "molecules": "Ge₄H₁₀ + SiH₂OF⁻ + 3 H₂O", "free_energy_at_25_C_kJ_per_mol": {"ωB97M-V": -36.4, "PBE0-D3(BJ)": -19.8, "r²SCAN-D4": -36.3, "LC-ωPBE-D3(BJ)": -20.2, "ωB97M-V in C-PCM": -35.5}, "energy_without_thermal_terms_by_ωB97M-V_kJ_per_mol": -104.1, "centre": "Si2", "centre's_charge": 1.39, "centre's_neighbours": [{"atoms": "Si2–Ge3", "group": "GeH(Ge)(Ge)(Ge), which leaves", "length_ang": 4.942, "bond_order": 0, "charge": 0.02}, {"atoms": "Si2–O1", "group": "O", "length_ang": 1.582, "bond_order": 1.01, "charge": -1.07, "hydrogen_bonds_accepted": 2}, {"atoms": "Si2–F7", "group": "F", "length_ang": 1.649, "bond_order": 0.56, "charge": -0.62, "hydrogen_bonds_accepted": 0}, {"atoms": "Si2–H12", "group": "H", "length_ang": 1.488, "bond_order": 0.85, "charge": -0.24}, {"atoms": "Si2–H13", "group": "H", "length_ang": 1.49, "bond_order": 0.85, "charge": -0.23}]}], "barrier": {"at_25_C_kJ_per_mol": {"ωB97M-V": 47.7, "PBE0-D3(BJ)": 52.6, "r²SCAN-D4": 45.1, "LC-ωPBE-D3(BJ)": 57.5, "ωB97M-V in C-PCM": 37.7}, "range_over_the_methods_kJ_per_mol": 19.8, "that_range_as_percent_of_ωB97M-V's_barrier": 42, "by_ωB97M-V_it_runs": "from the separate reactants to saddle 1", "its_parts_by_ωB97M-V_kJ_per_mol": {"energy_in_a_vacuum": -110.0, "the_continuum": 87.8, "zero_point_energy": 12.0, "thermal_enthalpy": -2.8, "minus_T_times_entropy": 60.7}, "the_same_rise_by_the_structures'_B3LYP-D4_kJ_per_mol": 60.3}, "rates": [{"celsius": 25, "barrier_by_ωB97M-V_kJ_per_mol": 47.7, "log10_of_the_rate_per_second_with_1_mol_per_L_of_etchant": {"ωB97M-V": 4.4, "PBE0-D3(BJ)": 3.6, "r²SCAN-D4": 4.9, "LC-ωPBE-D3(BJ)": 2.7, "ωB97M-V in C-PCM": 6.2}, "log10_of_the_dilute_rate_constant_from_the_separate_reactants_by_ωB97M-V_L_per_mol_s": 4.4}, {"celsius": 80, "barrier_by_ωB97M-V_kJ_per_mol": 58.6, "log10_of_the_rate_per_second_with_1_mol_per_L_of_etchant": {"ωB97M-V": 4.2, "PBE0-D3(BJ)": 3.5, "r²SCAN-D4": 4.6, "LC-ωPBE-D3(BJ)": 2.7, "ωB97M-V in C-PCM": 5.7}}], "net_reaction": {"about": "That bond's reaction with the neutral reagent, between separate molecules in the continuum with no explicit water, each at 1 mol/L but for water, which is pure. Against eight measured equilibria, ωB97M-V's net reactions are 28 kJ/mol (109%) too favourable for the four in which HF replaces a borate's OH, and 6 (47%) off on average for the rest. Against the NBS tables (Wagman et al., J. Phys. Chem. Ref. Data 11, Suppl. 2, 1982), ωB97M-V in SMD hydrates a lone HF 14 kJ/mol (43%) too weakly, and a water 4 kJ/mol (16%) too strongly, which by itself makes the side with HF too high.", "smiles": "F + O[SiH2][Ge]([GeH3])([GeH3])[GeH3] >> O[SiH2]F + [GeH3][GeH]([GeH3])[GeH3]", "free_energy_at_25_C_kJ_per_mol": {"ωB97M-V": -122.7, "PBE0-D3(BJ)": -102.9, "r²SCAN-D4": -119.7, "LC-ωPBE-D3(BJ)": -109.8, "CCSD(T)": -118.2, "ωB97M-V in C-PCM": -125.3}, "energy_without_thermal_terms_by_ωB97M-V_kJ_per_mol": -112.5}, "other_saddles_or_held_points": {"about": "These are the structures' own B3LYP-D4 energies, with no thermal terms, above the reactants' complex. None is on the paths above.", "list": [{"between": ["intermediate 2", "an intermediate with the bond broken and a new group on the centre"], "is_a_saddle": true, "energy_kJ_per_mol": 16.4, "changing_bonds_ang": ["Si–O 2.31"]}, {"between": ["the products' complex", "an intermediate with the bond broken and a new group on the centre"], "is_a_saddle": true, "energy_kJ_per_mol": 36.6, "changing_bonds_ang": ["Ge–H 1.79", "O–H 1.30"]}, {"between": ["the reactants' complex", "intermediate 2"], "is_a_saddle": true, "energy_kJ_per_mol": 62.1, "changing_bonds_ang": ["Si–Ge 2.44", "Si–F 2.48"]}]}, "starts_in_the_search": 9604, "series": ["SiH₂(OH) bound to a larger piece of Si or SiGe, in which what changes is the group that leaves", "SiH₂(OH)–Ge(GeH₃)₃ with each etchant"], "structures_ang": {"the separate cluster": ["O -2.605 1.214 1.399", "Si -1.359 1.763 0.431", "Ge 0.138 -0.005 -0.145", "Ge 2.057 0.851 -1.386", "Ge 0.917 -1.064 1.913", "Ge -1.020 -1.677 -1.494", "H -2.370 0.685 2.178", "H -2.038 2.332 -0.759", "H -0.616 2.856 1.118", "H 1.610 1.502 -2.712", "H 2.820 1.908 -0.560", "H 3.032 -0.299 -1.718", "H 1.787 -2.298 1.595", "H -0.278 -1.527 2.774", "H 1.761 -0.081 2.753", "H -0.072 -2.844 -1.841", "H -1.530 -1.062 -2.815", "H -2.233 -2.254 -0.732"], "the reactants' complex": ["O 0.476 -1.581 -1.618", "Si 1.374 -0.203 -1.444", "Ge 0.912 0.946 0.603", "Ge 1.883 -0.232 2.508", "Ge 1.893 3.180 0.534", "Ge -1.480 1.183 1.018", "F -1.907 -1.352 -2.285", "O -2.193 1.168 -2.891", "O -0.031 -3.201 0.570", "O -2.732 -2.944 -0.328", "H -2.100 0.209 -2.641", "H 2.802 -0.614 -1.454", "H 1.141 0.717 -2.591", "H 3.345 -0.643 2.227", "H 1.090 -1.515 2.847", "H 1.871 0.664 3.766", "H 1.273 4.022 -0.603", "H 3.419 3.115 0.301", "H 1.648 3.922 1.866", "H -1.717 1.778 2.424", "H -2.134 2.139 -0.006", "H -2.207 -0.175 0.942", "H -2.173 1.642 -2.046", "H -0.504 -1.481 -1.907", "H 0.181 -2.682 1.361", "H 0.234 -2.623 -0.185", "H -1.868 -3.100 0.105", "H -2.498 -2.338 -1.075"], "saddle 1": ["O -0.251 -0.862 -2.010", "Si 0.433 -0.501 -0.525", "Ge 0.329 1.917 -0.693", "Ge -1.950 2.761 -0.947", "Ge 1.584 2.816 -2.586", "Ge 1.228 3.017 1.295", "F 0.479 -2.758 -0.465", "O -1.818 -3.613 0.395", "O -1.040 -3.934 3.007", "O 1.541 -3.403 1.886", "H -0.279 -1.825 -2.138", "H 1.886 -0.732 -0.357", "H -0.380 -0.747 0.689", "H -2.845 2.349 0.246", "H -2.621 2.210 -2.228", "H -2.000 4.305 -1.039", "H 1.556 4.362 -2.630", "H 3.072 2.391 -2.535", "H 1.015 2.313 -3.934", "H 2.721 2.674 1.514", "H 0.473 2.592 2.576", "H 1.126 4.558 1.197", "H -0.956 -3.268 0.027", "H -2.458 -2.900 0.248", "H -1.354 -3.181 3.529", "H -1.416 -3.791 2.101", "H 1.202 -3.155 0.990", "H 0.723 -3.597 2.389"], "intermediate 1": ["O 0.176 -0.416 -2.083", "Si 0.792 1.027 -1.424", "Ge -0.983 0.882 0.405", "Ge -1.566 3.071 1.353", "Ge -0.280 -0.353 2.411", "Ge -3.175 -0.102 -0.083", "F 2.069 1.036 -2.653", "O 2.591 -2.075 0.327", "O 3.840 -1.058 -1.975", "O 0.055 -2.675 -0.568", "H 0.656 -0.705 -2.877", "H 1.830 1.043 -0.356", "H 0.258 2.326 -1.911", "H -2.201 4.020 0.301", "H -2.574 3.005 2.531", "H -0.325 3.825 1.902", "H -0.893 0.165 3.741", "H -0.629 -1.864 2.350", "H 1.260 -0.287 2.606", "H -3.875 0.593 -1.282", "H -4.193 -0.051 1.088", "H -3.054 -1.599 -0.474", "H 2.469 -1.380 0.994", "H 1.671 -2.326 0.064", "H 3.400 -1.394 -1.161", "H 3.285 -0.308 -2.263", "H -0.009 -1.850 -1.110", "H -0.593 -2.554 0.143"], "saddle 2": ["O 0.287 1.610 0.714", "Si 1.116 0.658 1.805", "Ge -0.082 -1.515 0.609", "Ge -2.525 -1.807 0.357", "Ge 0.402 -3.630 1.802", "Ge 0.623 -2.231 -1.652", "F 1.913 1.952 2.581", "O -0.873 1.365 -1.712", "O 0.081 3.852 -2.326", "O 0.777 4.248 0.300", "H 0.527 2.574 0.691", "H 0.411 0.187 3.018", "H 2.362 -0.023 1.383", "H -3.167 -0.767 -0.602", "H -2.987 -3.192 -0.182", "H -3.281 -1.630 1.705", "H 1.927 -3.885 1.980", "H -0.175 -3.648 3.246", "H -0.144 -4.926 1.137", "H -0.001 -3.554 -2.183", "H 2.161 -2.435 -1.764", "H 0.292 -1.175 -2.751", "H -0.459 1.334 -0.812", "H -0.507 0.599 -2.181", "H -0.297 2.943 -2.208", "H -0.658 4.398 -2.632", "H 1.714 4.495 0.341", "H 0.562 4.204 -0.665"], "intermediate 2": ["O -0.643 1.932 1.969", "Si -1.412 0.984 3.044", "Ge 0.911 -1.310 -0.130", "Ge -1.507 -1.791 0.218", "Ge 1.440 -3.628 -0.872", "Ge 0.496 -0.484 -2.453", "F -1.186 1.584 4.543", "O 1.523 2.969 -1.072", "O -1.192 2.578 -0.685", "O 1.865 1.618 1.311", "H 0.346 1.815 1.779", "H -2.861 1.066 2.797", "H -0.867 -0.384 3.093", "H -2.321 -0.496 0.532", "H -2.295 -2.447 -0.959", "H -1.801 -2.717 1.436", "H 1.522 -4.647 0.305", "H 0.460 -4.293 -1.888", "H 2.834 -3.739 -1.563", "H 0.284 -1.554 -3.569", "H 1.644 0.417 -3.009", "H -0.769 0.423 -2.578", "H 0.540 2.868 -1.021", "H 1.790 2.378 -1.794", "H -1.128 2.310 0.258", "H -1.344 1.750 -1.169", "H 1.814 0.676 1.020", "H 1.859 2.122 0.459"], "saddle 3": ["O 0.591 1.151 -1.769", "Si 0.498 0.860 -3.348", "Ge -0.699 -0.818 0.212", "Ge -1.909 -2.777 -0.643", "Ge 0.974 -1.870 1.676", "Ge -2.272 0.075 1.874", "F 1.789 -0.021 -3.841", "O -0.220 3.281 -0.166", "O 2.756 1.029 -0.101", "O 1.243 2.090 1.962", "H 0.012 0.326 -0.983", "H -0.676 0.028 -3.701", "H 0.562 2.099 -4.154", "H -2.424 -3.744 0.457", "H -1.030 -3.643 -1.586", "H -3.157 -2.386 -1.479", "H 1.441 -0.922 2.813", "H 0.509 -3.173 2.382", "H 2.265 -2.251 0.900", "H -3.462 0.830 1.224", "H -2.909 -0.994 2.803", "H -1.588 1.098 2.820", "H 0.226 2.960 0.647", "H 0.022 2.597 -0.829", "H 2.035 1.060 -0.777", "H 2.937 0.084 0.022", "H 0.662 1.385 2.288", "H 1.823 1.647 1.296"], "the products' complex": ["O 2.019 0.692 -0.188", "Si 2.026 1.497 1.173", "Ge -2.347 -0.758 0.705", "Ge -1.636 0.321 -1.363", "Ge -3.356 0.856 2.228", "Ge -0.567 -2.014 1.794", "F 0.503 1.865 1.686", "O 2.363 -1.823 -0.792", "O 1.815 1.640 -2.617", "O 2.226 -1.019 -3.480", "H -3.446 -1.786 0.329", "H 2.600 0.750 2.325", "H 2.666 2.839 1.078", "H -0.982 1.689 -1.093", "H -2.867 0.557 -2.269", "H -0.636 -0.559 -2.139", "H -4.547 1.572 1.556", "H -3.879 0.157 3.503", "H -2.336 1.929 2.658", "H 0.556 -1.099 2.317", "H -1.131 -2.811 2.991", "H 0.059 -3.028 0.810", "H 1.599 -2.319 -0.460", "H 2.210 -0.873 -0.487", "H 1.876 1.327 -1.659", "H 0.884 1.877 -2.735", "H 2.263 -1.414 -2.579", "H 2.065 -0.066 -3.293"]}, "run_times": ["search by a learned potential (OrbMol-v2) plus a model of solvation (28 atoms): 645 s on 32 vCPUs (AMD EPYC).", "convergence of saddles, with the descents to their ends, by B3LYP-D4 in C-PCM water, in PySCF, 6 runs (28 atoms): 706 to 1,760 s each on 16 vCPUs (AMD EPYC, Intel Xeon).", "relaxation of the lowest candidates by B3LYP-D4 in C-PCM water, in PySCF, 4 runs (28 atoms): 663 to 817 s each on 16 vCPUs (AMD EPYC, Intel Xeon).", "vibrations by B3LYP-D4 in C-PCM water, in PySCF, 7 runs (28 atoms): 696 to 1,194 s each on 32 vCPUs (AMD EPYC, Intel Xeon).", "def2-TZVPD single points in PySCF, in four functionals in SMD water, and in ωB97M-V also in C-PCM and a vacuum, 10 runs (28 atoms): 651 to 1,058 s each on 8 vCPUs (AMD EPYC, Intel Xeon).", "search by a learned potential (OrbMol-v2) plus a model of solvation, 3 runs (10 to 18 atoms): 23 to 185 s each on 16 vCPUs (AMD EPYC, Intel Xeon).", "relaxation of the lowest candidates by B3LYP-D4 in C-PCM water, in PySCF, 2 runs (14 to 18 atoms): 34 to 351 s each on 8 vCPUs (Intel Xeon).", "vibrations by B3LYP-D4 in C-PCM water, in PySCF, 2 runs (14 to 18 atoms): 192 to 645 s each on 16 vCPUs (AMD EPYC).", "relaxation of the lowest candidates by B3LYP-D4 in C-PCM water, in PySCF, 3 runs (2 to 10 atoms): 12 to 149 s each on 4 vCPUs (AMD EPYC, Intel Xeon).", "vibrations by B3LYP-D4 in C-PCM water, in PySCF, 3 runs (2 to 10 atoms): 7 to 75 s each on 4 vCPUs (AMD EPYC, Intel Xeon).", "search by a learned potential (OrbMol-v2) plus a model of solvation, 2 runs (2 to 6 atoms): 11 to 99 s each on 4 vCPUs (AMD EPYC).", "def2-TZVPD single points in PySCF, in four functionals in SMD water, and in ωB97M-V also in C-PCM and a vacuum, 5 runs (2 to 18 atoms): 11 to 554 s each on 4 vCPUs (AMD EPYC, Intel Xeon)."]}